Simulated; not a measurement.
{"formula": "Ac2BiIrO8", "space_group": "P-1", "property": "lattice thermal conductivity", "of": {"temperature_K": 300}, "method": {"name": "the phonons' Boltzmann equation with three-phonon, four-phonon and isotope scattering but none by spins, and wave-like tunnelling between branches, on forces from r²SCAN", "program": "The DFT code, phono3py 4.13 and FourPhonon 1.3, with our own scripts for the force constants", "known_error": "In our test of r²SCAN near 300 K on 44 crystals that are bonded in three dimensions, it lay typically 13% above single crystals' measured values and 50% above polycrystals', and one in ten was off by a factor of 2. None of those was a metal or a magnet, or held hydrogen."}, "notes": ["The crystal is taken as perfectly ordered, and any mixing of its elements on one kind of site, as in a solid solution, would usually lower the conductivity, and greatly if their masses differ widely.", "The conductivity is a mean over directions, for the perfect lattice as it is at 0 K, whether or not that survives to this temperature.", "The force constants were fitted to the forces in 70 randomly displaced supercells, with Born charges found by perturbation theory with PBEsol+U, on the crystal as relaxed in that, with a U of 2.5 eV on Ir.", "The forces are those of the antiferromagnetic state that was calculated, at 0 K. Heat that the spins carry is left out, and so is their scattering of phonons. That scattering would lower the lattice's part, above all where the spins are disordered. In our test at 300 K, MnF₂, MnO and MnTe, and NiO and Fe₂O₃ with a U, came out at 0.7 to 1.4 times their measured conductivities, but Cr₂O₃ at 3.4 times.", "The strongest bonds set the cubic forces' share, which says little of a loosely held atom.", "The carriers' medians are weighted by the heat that each mode carries, and that of the free path needn't be the product of the other two. These medians follow whichever modes still carry the heat, so more scattering can raise them.", "The carriers' speed along a direction is only its part that way, and the figures that name no direction are of the mean.", "Branches are counted from the lowest at each wavevector.", "The phonons' mesh has 729 wavevectors, and a listed mode's share of the heat is that of all its equivalent wavevectors together. The modes nearest Γ also stand for the longer waves that the mesh misses, so their shares, and those of the lowest frequencies, depend on the mesh.", "Tunnelling between branches is in the conductivity, and is left out of the shares of the heat and of the medians.", "The heat capacity and the diffusivity too are the vibrations' alone.", "Ac is taken as one isotope, and the defects that radioactive decay leaves in a real crystal, which lower its conductivity, are left out.", "Wavevectors q are in the reciprocal axes of the conventional cell.", "The vibrations are calculated without spin–orbit coupling, which can shift them with such heavy atoms.", "The remaining notes are on the crystal's structure and ground state.", "The magnetic orders were compared without spin–orbit coupling, which is strong on Ir, and can change which is lowest.", "r²SCAN can choose the wrong magnetic order, or give one to a crystal that really has none."], "caution": "The crystal's structure or ground state is in some doubt; see the notes after the results.", "structure": {"cell": {"a": 5.391, "b": 6.284, "c": 6.442, "alpha": 75.87, "beta": 75.69, "gamma": 70.29}, "sites": [["Bi", "1a", 0, 0, 0], ["Ac", "2i", 0.3831, 0.3525, 0.3096], ["Ir", "1b", 0, 0, 0.5], ["O", "2i", 0.2141, 0.0669, 0.2082], ["O", "2i", 0.2016, 0.6811, 0.5297], ["O", "2i", 0.2298, 0.06, 0.6647], ["O", "2i", 0.2557, 0.6692, 0.0175]], "relaxed_in": "r²SCAN", "starting_structure": "a calculated one from the Alexandria database"}, "values": {"conductivity_W_per_m_K": 6.3, "conductivity_by_axis_W_per_m_K": {"a": 3.8, "b": 6.4, "c": 8.5}, "principal_conductivities_W_per_m_K": [3.3, 7.1, 8.5], "isotopically_pure_conductivity_W_per_m_K": 6.3, "conductivity_in_100_nm_grains_W_per_m_K": 3.9, "conductivity_by_axis_within_one_100_nm_grain_W_per_m_K": {"a": 2.4, "b": 3.8, "c": 5.5}, "frequency_below_which_heat_is_carried_in_100_nm_grains_cm-1": {"50%": 59, "90%": 195}, "percent_of_heat_by_the_lowest_three_branches_in_100_nm_grains": 61, "lattice_thermal_diffusivity_mm2_per_s": 3.1, "isochoric_heat_capacity_MJ_per_m3_K": 2.04, "heat_carriers": {"median_free_path_nm": 47, "median_speed_km_per_s": 2.3, "median_lifetime_ps": 20, "percent_of_heat_capacity_that_carries_half_the_heat": 1.2}, "heat_carriers_along_the_best_direction": {"median_speed_km_per_s": 1.9, "median_lifetime_ps": 17, "percent_of_heat_capacity_that_carries_half_the_heat": 1.1}, "heat_carriers_along_the_worst_direction": {"median_speed_km_per_s": 1.3, "median_lifetime_ps": 22, "percent_of_heat_capacity_that_carries_half_the_heat": 0.55}, "frequency_below_which_heat_is_carried_cm-1": {"50%": 45, "90%": 156}, "percent_of_heat_by_frequency_cm-1": {"0 to 25": 16, "25 to 50": 41, "50 to 75": 17, "75 to 100": 8, "100 to 125": 4, "125 to 150": 3, "150 to 175": 3, "175 to 200": 2, "200 to 225": 1, "over 225": 5}, "percent_of_heat_by_branch": {"1": 24, "2": 27, "3": 24, "4": 3, "5": 3, "6": 3, "7 to 36": 17}, "modes_that_carry_the_most_heat": [{"branch": 3, "at": "q = (0, 0, 1/9)", "equivalent_wavevectors": 2, "frequency_cm-1": 29, "speed_km_per_s": 4.7, "lifetime_ps": 75, "percent_of_heat": 2.6}, {"branch": 3, "at": "q = (0, 1/9, 0)", "equivalent_wavevectors": 2, "frequency_cm-1": 28, "speed_km_per_s": 4.6, "lifetime_ps": 61, "percent_of_heat": 2.1}, {"branch": 1, "at": "q = (0, 1/9, 0)", "equivalent_wavevectors": 2, "frequency_cm-1": 14, "speed_km_per_s": 2.4, "lifetime_ps": 190, "percent_of_heat": 1.8}, {"branch": 3, "at": "q = (1/9, 0, 0)", "equivalent_wavevectors": 2, "frequency_cm-1": 26, "speed_km_per_s": 4.1, "lifetime_ps": 54, "percent_of_heat": 1.7}, {"branch": 2, "at": "q = (0, 0, 1/9)", "equivalent_wavevectors": 2, "frequency_cm-1": 15, "speed_km_per_s": 2.6, "lifetime_ps": 150, "percent_of_heat": 1.6}, {"branch": 1, "at": "q = (0, 0, 1/9)", "equivalent_wavevectors": 2, "frequency_cm-1": 14, "speed_km_per_s": 2.4, "lifetime_ps": 160, "percent_of_heat": 1.4}, {"branch": 3, "at": "q = (1/9, 0, 1/9)", "equivalent_wavevectors": 2, "frequency_cm-1": 37, "speed_km_per_s": 4.3, "lifetime_ps": 43, "percent_of_heat": 1.4}, {"branch": 3, "at": "q = (1/9, 1/9, 1/9)", "equivalent_wavevectors": 2, "frequency_cm-1": 37, "speed_km_per_s": 4.3, "lifetime_ps": 40, "percent_of_heat": 1.3}], "heat_capacity_weighted_anharmonic_linewidth_percent_of_frequency": 1.5, "cubic_forces_at_classical_thermal_displacements_percent_of_harmonic": 15, "four_phonon_percent_of_heat_carrying_phonons_scattering": 5, "tunnelling_percent_of_conductivity": 3}, "ground_state": {"method": "r²SCAN", "program": "dft", "energy_above_hull_meV_per_atom": 8, "magnetic_order": "antiferromagnetic"}, "notes_on_the_results": {"notes": ["The direction of the lowest principal value lies 20° from a.", "The conductivity would be 5% higher without four-phonon scattering, and 1% lower in the relaxation-time approximation.", "Our own correction for the longest sound waves, which phono3py's mesh samples poorly, gives 12% of the conductivity.", "The grains' walls are taken to scatter every phonon. The conductivity in grains includes 0.17 W/(m K) of tunnelling, which was calculated again with the walls' scattering added to the modes' widths. The values by axis within one grain include tunnelling.", "By the fitted force constants, the lowest optical mode at Γ is 86 cm⁻¹, moving the atoms mostly along c, with 42% of its kinetic energy on Ac, 26% on Ir and 25% on Bi; and the lowest mode of the waves that double the cell, at q = (1/2, 1/2, 0), is 31 cm⁻¹, with 49% of its kinetic energy on Ac, 20% on Ir, 19% on Bi and 12% on O. Under 40 cm⁻¹ the fit can be off by tens of cm⁻¹, and can hide a weak instability. A mode can be low because its atoms are heavy, so these shares needn't show which atom is held most loosely.", "A separate calculation of its harmonic spectrum, by frozen waves, found no imaginary mode at its own wavevectors.", "The remaining notes are on the crystal's structure and ground state.", "Without a U, the gap in r²SCAN of a compound with moments on an open d shell can be several times too narrow."]}, "run_times": {"this_property": ["Drawing of randomly displaced supercells: 2 s on 4 vCPUs (AMD EPYC).", "r²SCAN single point, 74 runs (spin-polarised): from 86 s (72 atoms, 2×2×2 k-mesh) to 30 min (120 atoms, 2×2×2 k-mesh) on 16 vCPUs, summing to 7.8 h.", "PBEsol+U single point, 4 runs (24 atoms, spin-polarised): from 14 s (36 k-points) to 2.5 min (120 k-points) on 16 vCPUs, summing to 3.9 min.", "PBEsol+U single point, 2 runs (24 atoms, 12 k-points, spin-polarised, light settings): 31 s each on 4 vCPUs (Intel Xeon).", "PBEsol+U search for the lowest filling of the orbitals, 2 runs (24 atoms, 8 k-points, spin-polarised, light settings): 12 to 25 s each on 4 vCPUs (Intel Xeon).", "PBEsol+U relaxation (24 atoms, 60 k-points, spin-polarised, 7 steps): 94 s on 16 vCPUs (AMD EPYC).", "PBEsol+U single point with band energies, 2 runs (24 atoms, 120 k-points, spin-polarised): 59 s (bands at 46 k-points) and 95 s (bands at 194 k-points) on 16 vCPUs (AMD EPYC).", "PBEsol+U DFPT permittivity and Born charges with their ground state (24 atoms, 75 k-points, 384-point k-mesh for the field's response in a reduced basis, spin-polarised): 13 min on 32 vCPUs (Intel Xeon).", "phono3py and FourPhonon, phonon Boltzmann transport with three-phonon scattering and randomly sampled four-phonon processes, after a fit of force constants to given forces (12 atoms, 729 three-phonon q-points): 9.8 min on 16 vCPUs (AMD EPYC).", "Together these used 137 vCPU-hours."]}}